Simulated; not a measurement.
{"formula": "Rb2Pt(H2O2)(CN)4", "space_group": "C2/c", "property": "refractive index and optical absorption", "method": {"name": "r²SCAN by independent particles, moved to HSE06's gap, without excitons, local fields, phonons or spin–orbit coupling", "program": "dft", "known_error": "In our tests on 54 crystals with direct gaps over 1.2 eV, it missed the refractive index measured below the gap by 3% on average, while Abbe numbers were about a quarter too high, and absorption near the edge was often only half the measured."}, "notes": ["If p, d or f levels of Pt form a band edge, spin–orbit coupling mixes them, which can shrink the spread between polarisations.", "Local fields, which are strong in an O–O pair, would lower the index most along its bond, and can halve the birefringence.", "If this gap lies between the filled and the empty d levels of Pt, excitations within that shell can absorb light far below it.", "The onsets share the error of HSE06's gap. We have no test on such crystals, and in our tests on nine compounds of Pd, Pt or Ir without moments, none an oxide, fluoride or chloride, HSE06 missed the measured gap by 0.3 eV on average, either way.", "The remaining notes are on the crystal's structure and ground state.", "In our tests on compounds of Rh, Ir, Pd, Pt or Au with oxygen or a halogen, the gap in r²SCAN was typically 30 to 50% narrower than HSE06's, which may itself be too wide.", "With spin–orbit coupling a gap in r²SCAN is usually too narrow, so it needn't be nearer the real one than the gap without."], "caution": "Some of these results are doubtful; see the notes after them.", "values": {"refractive_index_at_long_wavelengths": 1.77, "electronic_permittivity": 3.12, "refractive_index_at_589_nm": 1.9, "refractive_index_at_589_nm_by_polarisation": {"perpendicular to the bc plane": 1.81, "along b": 1.81, "along c": 2.07}, "birefringence_at_long_wavelengths": 0.019, "birefringence_at_589_nm": 0.264, "abbe_number": null, "onset_of_direct_absorption_at_1_per_μm_eV": 2.59, "onset_above_band_gap_eV": 0.0, "onset_of_direct_absorption_at_10_per_μm_eV": 2.61, "direct_absorption_at_589_nm_per_μm": 0, "efficiency_of_an_ideal_solar_cell_0.5_μm_thick_by_direct_absorption_percent": 10.7}, "structure": {"cell": {"a": 13.629, "b": 11.602, "c": 6.606, "beta": 106.33}, "sites": [["Rb", "8f", 0.1714, 0.3552, 0.2102], ["Pt", "4a", 0, 0, 0], ["C", "8f", 0.0508, 0.1605, 0.5252], ["C", "8f", 0.1415, 0.0605, 0.0835], ["O", "8f", 0.0553, 0.4403, 0.7865], ["N", "8f", 0.0785, 0.2558, 0.5372], ["N", "8f", 0.2243, 0.0975, 0.1326], ["H", "8f", 0.0725, 0.38, 0.6963]], "relaxed_in": "r²SCAN", "starting_structure": "a calculated one from the Open Quantum Materials Database"}, "ground_state": {"method": "r²SCAN", "program": "dft", "energy_above_hull_meV_per_atom": 309, "magnetic_order": "none"}, "notes_on_the_results": {"notes": ["Every transition is moved up by 0.71 eV, which makes the least direct gap 2.59 eV, as in HSE06. That is also its band gap.", "The transition across r²SCAN's least direct gap, at Γ, is allowed: its Kane energy 2|p|²/m is 2.60 eV, as a mean over polarisations.", "Some polarisation reaches 1 per μm at 2.59 eV, and at 4.70 eV all of them do, a spread of 2.11 eV. The first polarisation lies along c and the last along b, 90° apart. In between, the strongest absorption falls back to 0.92 per μm, at 4.65 eV.", "Up to 10 eV, the mean ε₂, smoothed by 0.1 eV, has peaks of 2.8 at 2.7 eV, 0.99 at 5.0 eV, 3.6 at 7.7 eV and 4.5 at 8.5 eV.", "The mean index rises by 0.5154 from 656 to 486 nm, for an Abbe number of 1.7, which doesn't count, since the crystal absorbs at or near those wavelengths.", "Sunlight (AM1.5G) offers 5.2 mA/cm² above the band gap of 2.59 eV, of which a film 500 nm thick on a mirror, with no reflection at its front, absorbs 5.1. With only the radiative loss of a perfect absorber with that gap, a film's efficiency would be 10.7%.", "Spin–orbit coupling, which is left out, narrows the least direct gap by 0.16 eV, and may move the onsets by as much."]}, "run_times": {"this_property": ["HSE06 single point with band energies (30 atoms, 24 k-points, bands at 1 k-point): 13 s on 32 vCPUs (AMD EPYC).", "r²SCAN single point with independent-particle optics (30 atoms, 36 k-points, 197 bands, k·p interpolation between the k-points): 36 s on 16 vCPUs (AMD EPYC).", "r²SCAN single point with independent-particle optics (30 atoms, 36 k-points, 1 k-point for the optics, 55 empty bands): 14 s on 16 vCPUs (AMD EPYC).", "Together these used 20 vCPU-minutes."]}}